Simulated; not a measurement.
{"formula": "NaFeCl14", "space_group": "P1", "property": "magnetic ground state among collinear orders", "method": {"name": "r²SCAN+rVV10", "program": "dft", "known_error": "On insulators without a U in our tests, it told rightly whether a magnet has a net moment or is an antiferromagnet in 124 of 135, missed measured ordered moments by 0.4 μB on average, and gave an order to 9 of 22 that really have none. Its competing phases and elements may have used any of our builds. Put on one zero, their energies agreed within 0.13 meV per atom in nine of ten, but about one magnetic run in fifty ended in another state."}, "notes": ["The moments are spins alone, and a site's is that within a sphere whose radius is about 0.4 of its atom's shortest bond.", "A label such as Cl3 counts that element's sites, in the structure's order.", "Without a U, the gap in r²SCAN+rVV10 of a compound with moments on an open d shell can be several times too narrow."], "caution": "Some of these results are doubtful; see the notes after them.", "structure": {"cell": {"a": 5.986, "b": 8.196, "c": 9.058, "alpha": 107.84, "beta": 98.67, "gamma": 96.68}, "sites": [["Na", "1a", 0, 0, 0], ["Fe", "1a", 0.6388, 0.6753, 0.6858], ["Cl", "1a", -0.217, 0.3416, 0.5302], ["Cl", "1a", 0.3271, 0.7813, 0.0871], ["Cl", "1a", 0.3898, 0.195, 0.9743], ["Cl", "1a", -0.0303, 0.8096, 0.6643], ["Cl", "1a", 0.0333, 0.3871, 0.1067], ["Cl", "1a", 0.2011, 0.1692, 0.3337], ["Cl", "1a", 0.6267, 0.9161, 1.227], ["Cl", "1a", 0.6908, 0.1903, 0.6561], ["Cl", "1a", 0.3402, 0.5172, 0.7031], ["Cl", "1a", 0.5393, -0.0546, 0.8165], ["Cl", "1a", 0.8236, 0.6439, 0.9051], ["Cl", "1a", 0.4916, 0.6538, 0.4448], ["Cl", "1a", 0.8384, 0.5106, 0.2554], ["Cl", "1a", 1.1091, 0.0076, 0.4513]], "relaxed_in": "r²SCAN+rVV10", "starting_structure": "a calculated one from the Alexandria database"}, "values": {"magnetic_order": "antiferromagnetic", "kind_of_order_is_decided_in_this_method": true, "net_moment_μB_per_formula_unit": 0.0, "site_moments_μB": {"Fe": [3.01, -3.01], "Cl3": [0.34, -0.34], "Cl9": [0.1, -0.1], "Cl12": [0.05, -0.05], "Cl10": [0.08, -0.08]}, "list_of_orders": [{"order": "the ground state's order (spins opposed in all of the Fe–Fe pairs at 5.99 Å, all at 8.20 Å and none at 9.06 Å)", "energy_meV_per_magnetic_atom": -1.8}, {"order": "spins opposed in all of the Fe–Fe pairs at 5.99 Å, none at 8.20 Å and all at 9.06 Å", "energy_meV_per_magnetic_atom": -1.7}, {"order": "spins opposed in all of the Fe–Fe pairs at 5.99 Å, all at 8.20 Å and all at 9.06 Å", "energy_meV_per_magnetic_atom": -0.8}, {"order": "spins opposed in all of the Fe–Fe pairs at 5.99 Å, none at 8.20 Å and none at 9.06 Å", "energy_meV_per_magnetic_atom": -0.7}, {"order": "parallel spins", "energy_meV_per_magnetic_atom": 0}]}, "ground_state": {"method": "r²SCAN+rVV10", "program": "dft", "energy_above_hull_meV_per_atom": 104}, "notes_on_the_results": {"notes": ["By their coarse meshes of k-points, the list's energies can be several meV off.", "The crystal's relaxation moved far from the starting structure.", "Spins are opposed in all of the Fe–Fe pairs at 5.99 Å and in all at 8.20 Å. The spins form alternating (1 −1 0) layers, 5.1 Å apart.", "This is the lowest state found from 13 collinear starts. The list's distances and energies, per Fe, are from rougher runs with fewer k-points, on the structure relaxed from parallel spins. With the full k-points, and relaxed only where that promised a gain, this state lies 1.8 meV per Fe below parallel spins. Relaxing this order promised next to no gain, so its structure is the one to which the parallel start relaxed. The list leaves out further states, from −0.1 up."]}}